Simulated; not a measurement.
{"formula": "Sc2GeBr2", "space_group": "R-3m", "property": "phonon spectrum", "method": {"name": "harmonic phonons by finite displacements in r²SCAN+rVV10", "program": "The DFT code for the forces and phonopy 4.13 for the interpolation, with our own scripts for the force constants and sums", "known_error": "In our tests on crystals that r²SCAN makes metals without moments, the entropy at 298 K was typically 2% from the measured one and at worst 13% too low (13 crystals), the highest optical frequency at Γ, without any longitudinal shift, typically 4% and at worst 14% (14), and the zone's boundary wasn't tested."}, "notes": ["The force constants are from frozen waves at 4 distinct wavevectors, on a superlattice that is at least 7 Å across. The softest waves were calculated again with more k-points.", "The electrons are smeared by 0.15 eV, which weakens any anomaly that comes from the Fermi surface.", "The sums over the modes are given whether or not the crystal survives to each temperature, and leave out anharmonicity, thermal expansion and the electrons' part.", "The k-points can move a metal's low modes far: in our tests a denser mesh raised one by half in one metal, and made a large imaginary one real in another.", "An instability that the Fermi surface causes between the calculated wavevectors could be missed, as could a weak one to a uniform strain.", "The Debye temperature is that of a Debye spectrum with the same mean frequency, and can lie far from the usual one, which rests on the sound waves.", "The dispersion's lines are in the reciprocal axes of the conventional cell, and run from Γ up to the wave that doubles the primitive cell. A point with * is interpolated, which is least sure for the lowest branches, and can make a real mode imaginary. On a superlattice under 10 Å across, a low mode with * can be off by half or more, as one was in our test of HfVGe.", "Wavevectors q are in the reciprocal axes of the conventional cell."], "caution": "Some of these results are doubtful; see the notes after them.", "structure": {"cell": {"a": 3.855, "c": 28.653}, "sites": [["Sc", "6c", 0, 0, 0.3861], ["Ge", "3a", 0, 0, 0], ["Br", "6c", 0, 0, 0.222]], "relaxed_in": "r²SCAN+rVV10", "starting_structure": "a calculated one, made by putting other elements into a structure from the Materials Project or the Crystallography Open Database and relaxing it with the learned potential PET-OMat"}, "values": {"has_imaginary_modes": false, "highest_frequency_cm-1": 307, "optical_frequencies_at_gamma_cm-1": [79, 79, 118, 118, 118, 175, 184, 184, 215, 215, 288, 289], "frequencies_at_zone_boundary_cm-1": {"q = (0, 0, 3/2)": [18, 18, 35, 75, 75, 108, 119, 119, 181, 183, 183, 215, 215, 266, 307], "q = (1/2, 0, 1/2)": [88, 91, 100, 119, 121, 124, 128, 155, 165, 178, 200, 205, 245, 255, 275], "q = (0, 1/2, 1)": [91, 95, 96, 114, 117, 128, 129, 154, 167, 178, 200, 205, 245, 257, 274]}, "dispersion_cm-1": {"(ζ, 0, 0)": {"ζ = 0": [0, 0, 0, 79, 79, 118, 118, 118, 175, 184, 184, 215, 215, 288, 289], "ζ = 3/8*": [89, 90, 93, 106, 116, 122, 127, 151, 168, 174, 210, 214, 242, 254, 269], "ζ = 3/4*": [67, 76, 85, 94, 103, 110, 123, 151, 167, 172, 209, 215, 240, 252, 275], "ζ = 9/8*": [38, 44, 62, 80, 89, 103, 119, 138, 165, 179, 197, 216, 221, 265, 295], "ζ = 3/2": [91, 95, 96, 114, 117, 128, 129, 154, 167, 178, 200, 205, 245, 257, 274]}, "(ζ, ζ, 0)": {"ζ = 0": [0, 0, 0, 79, 79, 118, 118, 118, 175, 184, 184, 215, 215, 288, 289], "ζ = 1/6*": [73, 89, 94, 98, 106, 109, 131, 151, 154, 191, 195, 234, 236, 258, 259], "ζ = 1/4*": [96, 100, 109, 109, 113, 120, 144, 150, 155, 188, 204, 240, 243, 245, 249], "ζ = 1/3*": [102, 105, 111, 114, 118, 120, 142, 152, 152, 206, 207, 233, 234, 247, 247], "ζ = 1/2": [91, 95, 96, 114, 117, 128, 129, 154, 167, 178, 200, 205, 245, 257, 274]}, "(0, 0, ζ)": {"ζ = 0": [0, 0, 0, 79, 79, 118, 118, 118, 175, 184, 184, 215, 215, 288, 289], "ζ = 3/8*": [7, 7, 13, 79, 79, 116, 118, 118, 175, 184, 184, 215, 215, 280, 296], "ζ = 3/4*": [12, 12, 24, 77, 77, 113, 118, 118, 178, 183, 183, 215, 215, 273, 302], "ζ = 9/8*": [16, 16, 32, 76, 76, 109, 119, 119, 180, 183, 183, 215, 215, 268, 305], "ζ = 3/2": [18, 18, 35, 75, 75, 108, 119, 119, 181, 183, 183, 215, 215, 266, 307]}}, "density_of_states": {"bin_width_cm-1": 20, "percent_of_modes": [0, 1, 2, 3, 14, 18, 8, 12, 5, 7, 7, 6, 12, 5, 1, 0]}, "mean_frequency_cm-1": 160, "mean_frequency_by_element_cm-1": {"Sc": 200, "Ge": 175, "Br": 112}, "debye_temperature_of_the_mean_frequency_K": 306, "widest_gap_cm-1": 0, "zero_point_energy_meV_per_atom": 29.7, "vibrational_free_energy_meV_per_atom": {"50 K": 29, "100 K": 25, "200 K": 6, "298 K": -25, "600 K": -161, "1000 K": -402}, "vibrational_entropy_J_per_K_mol_atoms": {"50 K": 3.3, "100 K": 11.6, "200 K": 25.2, "298 K": 34.3, "600 K": 51.2, "1000 K": 63.9}, "isochoric_heat_capacity_J_per_K_mol_atoms": {"50 K": 7.5, "100 K": 16.3, "200 K": 22.1, "298 K": 23.6, "600 K": 24.6, "1000 K": 24.8}, "isochoric_specific_heat_at_298_K_J_per_g_K": 0.366, "mean_on_site_force_constant_N_per_m": {"Sc": 114, "Ge": 146, "Br": 64}, "rms_displacement_along_one_axis_at_298_K_Å": {"Sc": 0.088, "Ge": 0.081, "Br": 0.101}, "rms_displacement_along_one_axis_at_0_K_Å": {"Sc": 0.047, "Ge": 0.04, "Br": 0.046}, "rms_displacement_by_axis_at_298_K_Å": {"Sc": {"c": 0.093, "perpendicular to c": 0.085}, "Ge": {"c": 0.085, "perpendicular to c": 0.079}, "Br": {"c": 0.097, "perpendicular to c": 0.103}}}, "ground_state": {"method": "r²SCAN+rVV10", "program": "dft", "energy_above_hull_meV_per_atom": 0, "magnetic_order": "none"}, "notes_on_the_results": {"notes": ["The zone's boundary is listed only where a wave doubles the cell. The softest mode there has 47% of its kinetic energy on Br, 29% on Sc and 24% on Ge, and moves the atoms mostly perpendicular to c.", "The spectrum has no gap wider than 6 cm⁻¹.", "The displacements are rough, since they rest on long waves that slide layers, chains or molecules past one another.", "It's calculated as a metal, without LO–TO splitting, so if the real crystal has a gap, the top of each band of modes may be too low.", "The remaining notes are on the crystal's structure and ground state.", "In r²SCAN+rVV10, a gap as narrow as this crystal's is often half the real one, or less."]}, "run_times": {"this_property": ["r²SCAN+rVV10 single point (5 atoms, 784 k-points): 14 s on 4 vCPUs (AMD EPYC).", "r²SCAN+rVV10 single point, 25 runs: from 14 s (5 atoms, 784 k-points) to 88 s (10 atoms, 972 k-points) on 16 vCPUs, summing to 17 min.", "phonopy, phonon spectrum and thermal properties from given force constants (5 atoms): 2 s on 4 vCPUs (AMD EPYC).", "phonopy, phonon density of states from given force constants (5 atoms): 2 s on 4 vCPUs (AMD EPYC).", "phonopy, phonon dispersion from given force constants (5 atoms): 1 s on 4 vCPUs (AMD EPYC).", "Together these used 4.6 vCPU-hours."]}}